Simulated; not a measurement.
{"formula": "Ta3VRu2", "space_group": "P4/mmm", "property": "relaxed structure and formation energy", "method": {"name": "r²SCAN", "program": "dft", "known_error": "On alloys and other crystals with few anions or none in our tests, it missed measured formation enthalpies by 0.05 eV per atom and volumes by 1.5% on average. Its competing phases and elements may have used any of our builds. Put on one zero, their energies agreed within 0.13 meV per atom in nine of ten, but about one magnetic run in fifty ended in another state."}, "notes": ["A learned potential took the relaxation's first steps, and DFT finished it. No distortion of lower symmetry was looked for, except any that an order of spins or orbitals brings, so the crystal may be unstable against one.", "The values with spin–orbit coupling rest on a further run, with no atom moved. All the others leave it out.", "The hull is built from a list of measured and predicted phases of these elements, in the same method. Most of those were relaxed by a learned potential and then loosely by DFT, which in a few left the potential's cell as it was.", "In our tests the cohesive energies of 22 transition metals missed by 0.4 eV per atom on average, and a compound carries its elements' errors in proportion.", "The states at the Fermi level are averaged over about 0.1 eV.", "A label such as Ta1 counts that element's sites, in the structure's order.", "The formation energy is relative to bcc Ta, bcc V and hcp Ru."], "values": {"formation_energy_eV_per_atom": -0.362, "energy_above_hull_meV_per_atom": 31, "cohesive_energy_eV_per_atom": 7.22, "band_gap_eV": 0.0, "states_at_fermi_level_per_eV_per_atom": 0.46, "unenhanced_sommerfeld_coefficient_mJ_per_K2_per_mol_of_atoms": 1.08, "density_g_per_cm3": 14.1, "volume_Å3_per_atom": 15.63, "magnetic_order": "none", "formation_energy_with_spin_orbit_eV_per_atom": -0.372, "band_gap_with_spin_orbit_eV": 0.0, "states_at_fermi_level_with_spin_orbit_per_eV_per_atom": 0.47, "dimensions_of_bonding": 3, "is_polar": false, "nearest_neighbours_Å": {"Ta–V": 2.69, "Ta–Ru": 2.71}, "neighbours": {"Ta1": "8 Ru at 2.71 Å and 6 Ta (4 at 3.14 and 2 at 3.24 Å)", "Ta2": "4 V at 2.69 Å, 4 Ru at 2.79 Å and 6 Ta (1 at 3.04, 4 at 3.14 and 1 at 3.24 Å)", "V": "8 Ta at 2.69 Å, 4 V at 3.14 Å and 2 Ru at 3.21 Å", "Ru": "8 Ta (4 at 2.71 and 4 at 2.79 Å), 5 Ru (1 at 3.09 and 4 at 3.14 Å) and 1 V at 3.21 Å"}, "lowest_mixture_of_other_formulas": [{"formula": "Ta4VRu3", "space_group": "P4/mmm", "share_of_atoms": 0.667, "formation_energy_eV_per_atom": -0.398, "structure_is_by_analogy": true}, {"formula": "Ta2VRu", "space_group": "P4/mmm", "share_of_atoms": 0.333, "formation_energy_eV_per_atom": -0.354, "structure_is_from": "OQMD"}], "energy_above_that_mixture_meV_per_atom": 21}, "structure": {"cell": {"a": 3.139, "c": 9.513}, "sites": [["Ta", "1a", 0, 0, 0], ["Ta", "2g", 0, 0, 0.3403], ["V", "1d", 0.5, 0.5, 0.5], ["Ru", "2h", 0.5, 0.5, 0.1626]], "relaxed_in": "r²SCAN", "before_relaxation": {"source": "a calculated one from the Alexandria database", "space_group": "P4/mmm", "cell": {"a": 3.161, "c": 9.554}, "sites": [["Ta", "1a", 0, 0, 0], ["Ta", "2g", 0, 0, 0.3404], ["V", "1d", 0.5, 0.5, 0.5], ["Ru", "2h", 0.5, 0.5, 0.1631]]}}, "notes_on_the_results": {"notes": ["The crystal lies 31 meV per atom above another structure of this formula, one from our own calculations in space group Cmmm. That structure has a formation energy of −0.393 eV per atom and 15.6 Å³ per atom, and is listed with 6 atoms in its primitive cell. On its own mesh of k-points, that structure's gap is zero in r²SCAN.", "No lower state came from starting with parallel or opposed spins. The first, coarse run had moments, which died in the relaxation."]}, "run_times": {"relaxation_and_ground_state": ["The learned potential PET-OMat, first guess at the structure, which DFT may not use (6 atoms): 9 s on 4 vCPUs (AMD EPYC).", "r²SCAN single point, 12 runs: from 8 s (6 atoms, 324 k-points, light settings) to 57 s (12 atoms, 200 k-points, spin-polarised, light settings) on 4 vCPUs, summing to 4.2 min.", "r²SCAN relaxation, 2 runs (6 atoms, 392 k-points, spin-polarised): 12 s (5 steps) and 14 s (6 steps) on 16 vCPUs (Intel Xeon).", "r²SCAN single point with band energies (6 atoms, 486 k-points, bands at 234 k-points): 14 s on 4 vCPUs (AMD EPYC).", "r²SCAN single point with density of states (6 atoms, 243 k-points, 1,944-point k-mesh for the density of states): 9 s on 4 vCPUs (AMD EPYC).", "r²SCAN+SOC single point with density of states (6 atoms, 243 k-points, 1,944-point k-mesh for the density of states): 24 s on 16 vCPUs (Intel Xeon).", "Together these used 32 vCPU-minutes."]}}